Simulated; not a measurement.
{"formula": "Ag6GaAl", "space_group": "P4/mmm", "property": "electric field gradients and quadrupole couplings", "method": {"name": "r²SCAN", "program": "dft", "known_error": "In our tests on 74 crystals, 83 quadrupole couplings of various elements lay typically 10% from the measured ones, and within 25% four times in five, though small ones can be far off."}, "caution": "Some of these results are doubtful; see the notes after them.", "values": {"sites": null}, "structure": {"cell": {"a": 4.032, "c": 8.263}, "sites": [["Ag", "1a", 0, 0, 0], ["Ag", "1b", 0, 0, 0.5], ["Ag", "4i", 0, 0.5, 0.2524], ["Ga", "1c", 0.5, 0.5, 0], ["Al", "1d", 0.5, 0.5, 0.5]], "relaxed_in": "r²SCAN", "starting_structure": "a calculated one from the Alexandria database"}, "ground_state": {"method": "r²SCAN", "program": "dft", "energy_above_hull_meV_per_atom": 48, "magnetic_order": "none"}, "notes_on_the_results": {"notes": ["The gradients are for atoms at rest. Vzz is the tensor's principal value of largest size, in 10²¹ V/m², and η its asymmetry. C_Q is the size of eQVzz/h, for ²⁷Al, which has spin 5/2 and Q = +146.6 mb (Stone, IAEA, INDC(NDS)-0833, 2021). A site's number counts its element's sites in the structure's order. None is given as a value, since a gradient at Al didn't settle.", "The gradient at Al didn't settle, since its Vzz of about −0.14 changes by 0.05 on a coarser mesh of k-points.", "Vzz at other sites: Ag1 −3.65, Ag2 −3.66, Ag3 −3.41, Ga +0.07.", "At another element's site that isn't called unsure, a coarser mesh of k-points may change the gradient by up to a quarter, or by 0.04 × 10²¹ V/m² where it is small."]}, "run_times": {"this_property": ["r²SCAN single point with electric field gradients (8 atoms, 2,800 k-points): 12 s on 16 vCPUs (AMD EPYC).", "r²SCAN single point with electric field gradients (8 atoms, 1,440 k-points): 23 s on 4 vCPUs (AMD EPYC).", "Together these used 4.7 vCPU-minutes."]}}